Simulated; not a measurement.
{"film": "amorphous sp²-bonded BN", "guest": "Co", "charge": "+1", "method": "Plane-wave PAW DFT in our DFT code, at Γ, in fixed periodic cells with one added atom of the guest. Many starts were proposed by a learned potential, and r²SCAN found every structure here, with a cutoff of 330 eV, coarse grids and a held total spin. Energies are single points at those structures, with a free spin and the program's search for lower electronic states, in r²SCAN, r²SCAN+rVV10 and PBEsol at 570 eV, and in HSE06 and DD-PBE0 at 510 eV. (The cutoffs are smooth, and the program's warnings quote their upper ends, 10% higher.) Another method may prefer another site, spin or path than r²SCAN's. DD-PBE0 is PBE0 with 1/ε∞ of exact exchange, here 0.27. A full shell with a wide gap was tested for a magnetic state only in r²SCAN. There is no spin–orbit coupling, and no thermal or zero-point term. A cell's highest filled and lowest empty Kohn–Sham levels are given where they lie at the guest, shifted for its images, which can put them outside the gap.", "cells": "The film is modelled by 5 periodic cells, with no surface, which were chosen from 12 for a low energy and a wide gap. Each was built from chosen groups, with no dangling bond, by Wooten, Winer and Weaire's bond switching on our own rough springs, at a chosen 2.1 g/cm³, so its chemistry is assumed, and a deposited film has more defects. The learned potential PET-MAD-S 1.6 then relaxed each, with or without a brief anneal, and kept whichever of 20 or more local disturbances lowered it, and r²SCAN+rVV10 relaxed it to zero stress. This record uses 3 of them.", "check_against_measurements": "This film and charge haven't been checked. In the method's main check, which it missed, singly charged ions' barriers in SiO₂ and As₂Se₃ were about a quarter too low. Six looser comparisons were from 56% too low to 31% too high, and four disputed or doubtful measurements were missed by factors of 2 to 9.", "known_errors": "Cells' barriers scatter by a median 21% of their mean. A missed chain leaves a barrier too high, and a missed site too low. Searched twice as hard from another seed, 11 barriers under 2.8 eV moved by a mean of 7% (37% at worst). Higher ones are usually too high: 11 moved by a mean of 12% (39% at worst), mostly downwards. The RPA, at r²SCAN's structures, differed from 113 full shells' barriers by a mean of 4%, and VASP's r²SCAN from 14 barriers by 1%. In cells four times as large, 9 barriers at charge +1 moved by a mean of 1.4%, and 3 other saddles weren't found again. Real films have rarer and deeper traps, and other defects, than a few small cells do.", "film_alone": {"atoms_in_a_cell": {"B": 66, "N": 66}, "density_g_per_cm3": 2.14, "r²SCAN_permittivity_at_Γ_as_a_median_of_three_cells": {"static": 5.74, "optical": 3.69}, "gap_at_Γ_eV": {"r²SCAN": 2.53, "r²SCAN+rVV10": 2.5, "PBEsol": 1.99, "HSE06": 3.39, "DD-PBE0": 4.33}, "flaws_summed_over_these_cells": {"B with 4 bonds": 2}}, "definitions": "A cell's barrier is the highest top on the lowest chain of hops found that takes the guest from its lowest site to a site at least 10 Å away, and counts from the lowest site. The search, in r²SCAN, pulled the guest from the low sites in many directions, ran elastic bands between some of them, converged the saddles that mattered, and relaxed to both sides of each. The other methods were run only at the first site and r²SCAN's one or two highest tops, so they can miss their own highest. It's that atom's own barrier, with no field and no other defect. The charge is the whole cell's, and the barrier has no correction for its images. The film's strain energy is that of its atoms as they stand, with the guest taken away, over the untouched film. Its lasting change compares the last site with the first, each emptied and relaxed. Two of the film's atoms count as bonded up to 0.33 Å over their covalent radii's sum, unless both are Si, Ge, B or P and they share two or more N, O or C neighbours. A bond is listed as broken or made only if their distance also changes by over 0.5 Å, and a metal's contacts with metals, Si or Ge aren't listed.", "methods_spread_percent_of_r²SCAN's": 15, "methods_agree_on_the_cells'_order": false, "by_cell": {"cell 1": {"search": "5 paths that a learned potential proposed, 114 pulls and 9 bands met 98 sites and 16 converged saddles, in 8,258 force calls, of which the last 3,827 gained little or nothing.", "r²SCAN": {"lowest_site": {"film's_bonds_changed": {"broken": {"B–N": 2}, "made": {"B–N": 2}}, "neighbours_Å": "N 2.04, N 2.07, N 2.10, B 2.17, N 2.36", "guest's_Bader_charge_e": 0.8, "cell's_moment_μB": 2.0, "guest's_Hirshfeld_moment_μB": 1.83, "highest_filled_level": {"over_the_film's_valence_edge_eV": -0.01, "share_on_the_guest": 0.87}, "film's_strain_energy_eV": -0.2, "atoms_within_3.6_Å_of_the_guest_xyz": "N -1.45 -0.78 1.19; N 1.61 0.15 -1.28; N 0.07 2.09 0.20; B -1.31 1.73 0.07; B -1.89 -1.40 -0.13; N -1.69 -0.72 -1.48; B 2.19 -0.90 -0.46; B 0.93 2.14 1.35; B 1.06 -0.12 -2.59; N 1.63 -2.24 -0.52; N 1.25 1.14 2.31; N -1.91 1.75 -1.27; B -2.34 0.29 1.79; B 2.26 1.43 -1.39; N -2.24 1.60 1.25; B -2.37 0.55 -1.86; B -1.06 -1.43 2.51; B 0.72 3.08 -0.84; N 3.24 -0.51 0.43; N 0.98 -1.52 -2.83; B 1.20 -2.58 -1.86; N 0.09 -0.96 3.27; N 1.50 2.56 -1.91; B 0.79 0.33 3.42; B -1.81 -1.76 -2.55"}, "highest_top": {"distance_from_the_lowest_site_Å": 8.1, "film's_bonds_changed_since_then": {"broken": {"B–N": 2}, "made": {"B–N": 3}}, "neighbours_Å": "N 1.94, B 2.10, N 2.12", "guest's_Bader_charge_e": 0.76, "cell's_moment_μB": 2.0, "guest's_Hirshfeld_moment_μB": 1.87, "highest_filled_level": {"over_the_film's_valence_edge_eV": -0.13, "share_on_the_guest": 0.81}, "film's_strain_energy_eV": 0.6, "atoms_within_3.6_Å_of_the_guest_xyz": "N 1.20 -0.17 -1.52; B -1.72 -1.08 0.55; N -2.08 0.00 -0.38; N -0.98 -2.12 -0.14; B 0.41 -1.12 -2.10; B -1.78 -0.07 -1.74; B 2.35 -0.67 -0.80; B -2.43 1.34 0.06; N -1.01 -1.04 -2.53; N -2.10 -0.78 1.94; N -2.11 1.69 1.40; B -1.86 0.62 2.38; B -1.11 -2.43 -1.74; N 2.39 -2.12 -0.39; B 1.24 -2.96 -0.70; N 3.30 0.38 -0.48; N 0.54 -2.68 -2.07"}, "hops": [{"top_eV": 0.9, "neighbours_at_the_top_Å": "N 2.10, N 2.18, B 2.25, B 2.27, N 2.33, N 2.38", "next_site_eV": 0.51, "neighbours_there_Å": "B 2.08, N 2.10, N 2.12, N 2.16, N 2.20, B 2.25, B 2.42", "guest_moves_Å": 2.0, "film's_largest_move_Å": 0.1, "lesser_sites_passed": 1}, {"top_eV": 1.51, "neighbours_at_the_top_Å": "B 2.09, N 2.13, N 2.13, N 2.17, B 2.26, N 2.26, B 2.39", "next_site_eV": 0.57, "neighbours_there_Å": "N 1.91, B 2.06, N 2.16, N 2.29, B 2.44, N 2.45, B 2.57", "guest_moves_Å": 0.3, "film's_largest_move_Å": 1.2, "lesser_sites_passed": 1}, {"top_eV": 1.75, "neighbours_at_the_top_Å": "N 2.02, N 2.19, B 2.25, B 2.25, N 2.40", "next_site_eV": 1.36, "neighbours_there_Å": "N 2.02, N 2.09, B 2.11, B 2.15, N 2.17, N 2.21, B 2.29, B 2.70", "guest_moves_Å": 1.7, "film's_largest_move_Å": 0.6}, {"top_eV": 1.8, "neighbours_at_the_top_Å": "N 1.99, N 2.00, B 2.02, N 2.23", "next_site_eV": 1.08, "neighbours_there_Å": "N 1.98, N 2.12, N 2.35, B 2.39", "guest_moves_Å": 2.9, "film's_largest_move_Å": 1.6, "lesser_sites_passed": 2}, {"top_eV": 1.49, "neighbours_at_the_top_Å": "N 1.98, N 2.36, B 2.62, B 2.62", "next_site_eV": 1.16, "neighbours_there_Å": "N 2.03, N 2.10, B 2.23, N 2.46", "guest_moves_Å": 1.8, "film's_largest_move_Å": 0.3}, {"neighbours_at_the_top_Å": "N 1.94, B 2.10, N 2.12", "next_site_eV": 1.35, "neighbours_there_Å": "N 2.03, N 2.10, N 2.14, B 2.25, B 2.27", "guest_moves_Å": 4.7, "film's_largest_move_Å": 0.3, "lesser_sites_passed": 2}], "film's_bonds_changed_at_the_end": {"broken": {"B–N": 2}, "made": {"B–N": 3}}, "lasting_change_in_the_film_eV": 0.9}}, "cell 2": {"search": "145 pulls and 2 bands met 50 sites and 11 converged saddles, in 6,419 force calls, of which the last 4,008 gained little or nothing.", "r²SCAN": {"lowest_site": {"film's_bonds_changed": {"broken": {"B–N": 1}, "made": {"B–N": 2}}, "neighbours_Å": "N 1.96, N 2.08, B 2.11, N 2.12, N 2.21", "guest's_Bader_charge_e": 0.83, "cell's_moment_μB": 2.0, "guest's_Hirshfeld_moment_μB": 1.86, "lowest_empty_level": {"over_the_film's_valence_edge_eV": 1.98, "share_on_the_guest": 0.55}, "film's_strain_energy_eV": -2.25, "atoms_within_3.6_Å_of_the_guest_xyz": "N -1.37 0.99 -0.97; N 1.74 -0.45 1.06; B -1.17 -0.31 -1.73; N -0.43 0.01 2.07; N 0.59 -2.10 -0.32; B -1.90 1.14 0.40; B 1.01 -0.08 2.25; N 0.16 -0.61 -2.42; B 1.40 -1.92 0.86; B 0.91 -1.64 -1.71; B -0.68 1.50 2.36; N -1.38 2.20 1.34; B -1.22 2.33 -1.60; B -1.04 -1.09 2.83; N -3.06 0.42 0.95; B -0.34 -3.20 -0.44; N -2.33 -1.10 -2.07; N -0.02 3.07 -1.49; B 3.16 -0.55 1.22"}, "highest_top": {"distance_from_the_lowest_site_Å": 8.9, "film's_bonds_changed_since_then": "none", "neighbours_Å": "B 2.04, B 2.17, N 2.17, N 2.24, B 2.51", "guest's_Bader_charge_e": 0.78, "cell's_moment_μB": 2.0, "guest's_Hirshfeld_moment_μB": 1.91, "lowest_empty_level": {"over_the_film's_valence_edge_eV": 1.7, "share_on_the_guest": 0.75}, "film's_strain_energy_eV": -2.33, "atoms_within_3.6_Å_of_the_guest_xyz": "B -0.21 1.47 -1.40; B -1.55 -0.74 1.33; N -2.16 0.02 0.27; N -0.93 2.03 -0.21; B 0.08 -2.23 1.15; N 1.20 1.82 -1.46; N 0.85 -2.50 -0.03; B -2.26 1.57 0.20; N -0.96 -0.24 2.58; N -1.38 -2.20 1.06; N -0.89 0.94 -2.61; B -2.73 -1.06 -0.66; N -2.18 -1.17 -1.98; N 0.62 -2.08 2.46; B -2.09 0.16 -2.64; B 2.01 1.23 -2.52; B -0.38 3.45 -0.20; B 2.26 -2.68 0.17; N 2.82 0.09 -2.18; B 1.84 2.95 -0.81"}, "hops": [{"top_eV": 0.62, "top_is": "the highest point of a pull or a band, as no saddle converged", "neighbours_at_the_top_Å": "N 2.00, N 2.04, B 2.05, N 2.05, B 2.11", "next_site_eV": 0.42, "neighbours_there_Å": "N 2.07, B 2.07, B 2.12, N 2.13, N 2.14, N 2.32", "guest_moves_Å": 1.4, "film's_largest_move_Å": 0.1}, {"top_eV": 1.18, "neighbours_at_the_top_Å": "B 2.02, N 2.22, N 2.46, B 2.49, N 2.56", "next_site_eV": 0.36, "neighbours_there_Å": "N 2.08, N 2.17, B 2.18, N 2.19, N 2.26", "guest_moves_Å": 4.0, "film's_largest_move_Å": 0.2, "lesser_sites_passed": 2}, {"top_eV": 0.81, "neighbours_at_the_top_Å": "N 2.12, B 2.14, N 2.20", "next_site_eV": 0.32, "neighbours_there_Å": "N 2.01, B 2.23, N 2.24, B 2.36, N 2.40, N 2.44, B 2.47", "guest_moves_Å": 3.0, "film's_largest_move_Å": 0.4, "lesser_sites_passed": 1}, {"top_eV": 0.99, "neighbours_at_the_top_Å": "N 2.03, B 2.06, B 2.17, N 2.17, B 2.22, N 2.24, N 2.47", "next_site_eV": 0.18, "neighbours_there_Å": "N 1.99, N 2.08, N 2.17", "guest_moves_Å": 3.1, "film's_largest_move_Å": 0.2, "lesser_sites_passed": 1}, {"top_eV": 1.23, "neighbours_at_the_top_Å": "B 2.04, B 2.17, N 2.17, N 2.24, B 2.51", "next_site_eV": 0.17, "neighbours_there_Å": "N 2.07, N 2.12, N 2.26, B 2.33", "guest_moves_Å": 4.9, "film's_largest_move_Å": 0.3}], "film's_bonds_changed_at_the_end": "none", "lasting_change_in_the_film_eV": 0.0}}, "cell 3": {"search": "11 paths that a learned potential proposed, 796 pulls (32 of them drawing together atoms of the film that had lost a bond) and 22 bands met 294 sites and 101 converged saddles, in 36,746 force calls, of which the last 3,969 gained little or nothing. It had gone on from a lower site that was found after it first ended.", "r²SCAN": {"lowest_site": {"film's_bonds_changed": {"broken": {"B–N": 6}, "made": {"B–N": 7}}, "neighbours_Å": "N 1.96, B 2.12, N 2.12, N 2.13, N 2.14, B 2.33", "guest's_Bader_charge_e": 0.88, "cell's_moment_μB": 2.0, "guest's_Hirshfeld_moment_μB": 1.9, "highest_filled_level": {"over_the_film's_valence_edge_eV": -0.47, "share_on_the_guest": 0.61}, "film's_strain_energy_eV": -3.67, "atoms_within_3.6_Å_of_the_guest_xyz": "N 0.34 -0.97 -1.67; B -0.05 2.11 -0.18; N 1.78 0.18 1.14; N -1.25 -1.42 0.97; N -1.40 1.62 0.01; B -1.98 0.71 -1.01; B 1.23 -0.88 1.95; N 0.63 1.99 -1.43; B -0.67 -1.88 -1.87; B 1.70 -1.33 -1.75; B -0.60 -2.70 0.62; N 0.10 -0.54 2.83; B -1.13 -1.14 2.46; B 2.89 -0.43 0.38; B -2.67 -1.20 0.49; B -0.25 1.61 -2.53; N 2.80 -0.57 -1.07; N -1.62 1.02 -2.38; N -3.03 -0.23 -0.49; N -0.82 -3.05 -0.82; B 2.31 1.15 2.12; N 0.29 3.27 0.72"}, "highest_top": {"distance_from_the_lowest_site_Å": 2.3, "film's_bonds_changed_since_then": "none", "neighbours_Å": "B 2.04, N 2.04, N 2.05, B 2.13, B 2.17, N 2.18, B 2.39", "guest's_Bader_charge_e": 0.74, "cell's_moment_μB": 2.0, "guest's_Hirshfeld_moment_μB": 1.81, "lowest_empty_level": {"over_the_film's_valence_edge_eV": 0.86, "share_on_the_guest": 0.83}, "film's_strain_energy_eV": -3.3, "atoms_within_3.6_Å_of_the_guest_xyz": "B -0.06 1.23 1.62; N 0.77 -0.05 1.89; N -0.86 0.79 -1.68; B -1.92 -0.81 0.40; B 0.50 0.67 -2.00; N -0.93 -1.60 1.16; B 1.66 1.71 0.13; N 0.59 2.31 0.92; N 1.58 1.51 -1.34; B -0.10 -1.13 2.37; N -2.54 0.41 0.79; N -2.16 -1.23 -1.03; B -1.91 -0.04 -2.02; B -0.39 -2.83 0.56; N 2.73 1.05 0.93; N 0.84 -0.41 -2.94; B 2.20 0.42 2.15; B -1.36 -2.31 -1.69; N -1.14 1.48 2.57; B -2.36 0.83 2.23; N -0.94 -3.28 -0.75"}, "hops": [{"top_eV": 1.9, "neighbours_at_the_top_Å": "B 2.04, N 2.04, N 2.05, B 2.13, B 2.17, N 2.18, B 2.39", "next_site_eV": 1.05, "neighbours_there_Å": "N 1.97, N 2.04, B 2.24", "guest_moves_Å": 7.2, "film's_largest_move_Å": 0.2, "lesser_sites_passed": 5}, {"top_eV": 1.56, "neighbours_at_the_top_Å": "N 2.06, N 2.20, B 2.26", "next_site_eV": 1.26, "neighbours_there_Å": "N 2.04, N 2.10, N 2.17, N 2.32, B 2.33", "guest_moves_Å": 4.1, "film's_largest_move_Å": 0.2, "lesser_sites_passed": 2}, {"top_eV": 1.7, "neighbours_at_the_top_Å": "N 2.03, B 2.42, N 2.44", "next_site_eV": 1.09, "neighbours_there_Å": "N 1.95, N 2.04", "guest_moves_Å": 3.4, "film's_largest_move_Å": 0.1, "lesser_sites_passed": 1}], "film's_bonds_changed_at_the_end": "none", "lasting_change_in_the_film_eV": 0.0}}}, "doubts": ["Some of these results are doubtful; see the notes after them."], "notes_on_the_results": {"doubts": ["In cell 1 the guest leaves the film damaged, so a lower way probably exists, which may be a collective one."]}, "run_times": ["further relaxations at one charge, in r²SCAN at the searches' cutoff, in our DFT code, 3 runs (133 atoms): 1,529 to 2,919 s each on 16 vCPUs (AMD EPYC, AMD EPYC 9755, Intel Xeon).", "a stretch of the search for hops, in r²SCAN at the searches' cutoff, in our DFT code, 10 runs (133 atoms): 5 to 9,138 s each on 16 vCPUs (AMD EPYC, Intel Xeon, Intel Xeon 6975P-C).", "searches for saddles and their ends with a learned potential, and not DFT, 6 runs (133 atoms): 386 to 560 s each on one shared H100.", "saddles from proposed paths, in r²SCAN at the searches' cutoff, in our DFT code, 2 runs (133 atoms): 8,039 to 10,603 s each on 16 vCPUs (Intel Xeon).", "a stretch of the search for hops, in r²SCAN at the searches' cutoff, in our DFT code, 4 runs (133 atoms): 487 to 4,153 s each on one H100.", "bands that could complete a lower chain, in r²SCAN at the searches' cutoff, in our DFT code, 3 runs (133 atoms): 55 to 109 s each on one H100.", "single points in r²SCAN, with the search for lower states, in our DFT code, 12 runs (132 to 133 atoms): 74 to 1,062 s each on 8 vCPUs (AMD EPYC, AMD EPYC 9755, Intel Xeon).", "single points in r²SCAN, then r²SCAN+rVV10, then PBEsol, with the search for lower states, in our DFT code, 9 runs (133 atoms): 147 to 694 s each on 8 vCPUs (AMD EPYC 9755, Intel Xeon).", "single points in HSE06, then DD-PBE0, with the search for lower states, in our DFT code, 9 runs (133 atoms): 28 to 52 s each on one H100.", "relaxations of the film with the guest taken out, in r²SCAN at the searches' cutoff, in our DFT code, 4 runs (132 atoms): 170 to 824 s each on 4 vCPUs (AMD EPYC 9755, Intel Xeon).", "saddles from proposed paths, in r²SCAN at the searches' cutoff, in our DFT code (133 atoms): 492 s on one H100."]}